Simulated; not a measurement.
{"formula": "SrTaO2N", "space_group": "C222_1", "property": "band gap under pressure", "method": {"name": "r²SCAN, from cells of slightly less and more volume with the shape and atoms relaxed, at 0 K", "program": "dft", "known_error": "In our tests of r²SCAN on nine mostly stiff crystals without moments, the gap's dE/d ln V was on average 1.0 eV from the measured one and its dE/dP 7 meV per GPa, though a soft crystal's error per GPa can be many times that."}, "notes": ["The slopes leave out spin–orbit coupling, which can change them.", "The remaining notes are on the crystal's structure and ground state.", "The gap in r²SCAN is typically 20 to 30% too narrow, by our tests.", "With spin–orbit coupling a gap in r²SCAN is usually too narrow, so it needn't be nearer the real one than the gap without."], "caution": "Some of these results are doubtful; see the notes after them.", "values": {"gap_slope_with_pressure_meV_per_GPa": 14.3, "gap_slope_with_log_volume_eV": -2.67, "least_direct_gap_slope_with_log_volume_eV": -4.11, "hydrostatic_bulk_modulus_GPa": 187}, "structure": {"cell": {"a": 7.966, "b": 8.061, "c": 8.138}, "sites": [["Sr", "8c", 0.2427, 0.0011, 0.2494], ["Ta", "8c", 0.0008, 0.2586, 0.9912], ["O", "4a", 0.9606, 0, 0], ["O", "4b", 0, 0.2375, 0.25], ["O", "8c", 0.249, 0.2124, 0.9997], ["N", "4a", 0.5342, 0, 0], ["N", "4b", 0, 0.7558, 0.25]], "relaxed_in": "r²SCAN", "starting_structure": "a calculated one from the Open Quantum Materials Database"}, "ground_state": {"method": "r²SCAN", "program": "dft", "energy_above_hull_meV_per_atom": 0, "band_gap_eV": 1.44, "band_gap_with_spin_orbit_eV": 1.34, "magnetic_order": "none"}, "notes_on_the_results": {"notes": ["With 2% less and more volume (steps of 0.02 in ln V), and the shape and atoms relaxed, the pressure changes by +3.90 and −3.59 GPa, which is a bulk modulus of 187 GPa. Each 1% of volume changes a by 0.36%, b by 0.41% and c by 0.23%.", "The r²SCAN gap changes by +54 meV when squeezed and by −53 meV when stretched, so dE/d ln V is −2.67 eV and dE/dP is 14.3 meV per GPa.", "The least direct gap changes by +83 meV when squeezed and by −81 meV when stretched, so its dE/d ln V is −4.11 eV and its dE/dP is 21.9 meV per GPa.", "Its elastic constants didn't settle whether the structure is mechanically stable, and these results are for it with its symmetry kept."]}, "run_times": {"this_property": ["r²SCAN relaxation in a fixed cell, 6 runs (20 atoms, 150 k-points): from 26 s (3 steps) to 63 s (5 steps) on 16 vCPUs (Intel Xeon), summing to 4.3 min.", "r²SCAN single point with band energies, 3 runs (20 atoms, 32 k-points, bands at 41 k-points): 12 to 19 s each on 16 vCPUs, summing to 47 s.", "Together these used 81 vCPU-minutes."]}}